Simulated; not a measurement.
{"what": "The passage of one Mn atom through monolayer 1H-TaS₂ with two S vacancies, one in each face and as close as they can be.", "series": ["Metals through monolayer 1H-TaS₂ with two S vacancies, one in each face and as close as they can be (the metal changes)", "Mn through openings in monolayer 1H-TaS₂ (the opening changes)", "Mn through sheets with two chalcogen vacancies, one in each face and as close as they can be (the sheet changes)"], "method": "Plane-wave PAW DFT in our DFT code, with a smooth cutoff about 480 eV, Gaussian smearing of 0.1 eV, a dipole correction and a search for lower electronic states at each minimum and top. Structures, and every value that names no other method, are from rev-vdW-DF2 on a shifted 2×2 k-mesh, at its own lattice constant. The values of r²SCAN+rVV10, RPBE are single points at those structures, and not their own minima or saddles. RPBE has no dispersion. In our tests r²SCAN+rVV10 made cells of this sheet magnetic with no guest, which is probably false and makes that method's values noisy. Each value under energies includes the change that rev-vdW-DF2 gave on a shifted 4×4 k-mesh. The periodic cell is neutral, with one guest, and the sheet free-standing, with no substrate, metal film or field. Energies are static, with no zero-point or thermal terms, and with collinear spin and no spin–orbit coupling.", "search": "The learned potential PET-MAD-S 1.6 proposed the structures: it dropped the atom on up to ten spots of each face (or of one, where they're alike) and put it at 16 random places in the sheet, all within 2.5 Å of the defect's middle, and relaxed 14 ways through, of which 2 had their minima relaxed in DFT. The minima and tops given here were then relaxed in rev-vdW-DF2, with every atom free and the cell fixed, the tops by a climbing elastic band. The atom was also dropped into the widest channel, and straight over the potential's best landing, in rev-vdW-DF2 itself. The path is the lowest over all those hops, which may be joined through copies by symmetry. Hops that looked far lower than the highest weren't climbed. No path was tried on which the atom stays behind in place of one of the sheet's, so a lower route may exist.", "lab_check": "The barriers are unchecked, as we found no measured one for a metal's passage through a known opening. Against related measurements, mostly on supported sheets or bulk crystals, r²SCAN+rVV10 missed two of our marks. Taking a top under the free atom's energy plus 0.3 eV as passable, it gave 4 of 5 reported outcomes (3 of them inferred with DFT's help), but not the only one that was blocked, Au at bilayer silica. For K on graphene it gave a binding 46% (0.46 eV) stronger, and a height just over 7% lower, than those on graphite, against marks of 25% and 7%. It met our marks on 6 bond lengths in graphene's holes (1.2% off on average; 4 are EXAFS fits of N-doped carbon powders) and on adatoms' sites and magnetism (5 of 6 right, but not Co's site).", "known_errors": "The search can miss a lower path or minimum. A second one, with other random starts and twice the effort, moved 5 of 58 random cases' barriers by over 0.1 eV: one down by 0.4 eV (53%), and four up by 8 to 14%. Another learned potential led DFT to a barrier over 0.1 eV lower in 2 of 27 (by 4 to 5%), and to such a deeper minimum in 1 of 28 (by 7% of its binding). Cells about twice as large moved 10 barriers by 0.05 eV on average (1.5% of their mean, but 45% of the smallest), and their binding energies by up to 7%, though the cases that depend most on the k-mesh weren't among them. In 4 cases VASP, on the same structures, differed by up to 0.02 eV in the barrier (at most 8%) and up to 0.13 eV in the binding energy (29% of that one).", "definitions": "A minimum counts if the guest has pulled none of the sheet's atoms from its place and lies within 3.3 Å of the defect's axis, or else only where no other was found. A landing is the lowest such one that an atom dropped from that side relaxed into, which can lie within the sheet, or at which the proposed paths stopped at over 2.1 Å from the middle on that side, if the way from there has the same top. A barrier is the path's top over that landing, so it leaves out the energy to get away again afterwards. The binding energy is the free atom's and the empty sheet's, less that of the deepest minimum that counts, which needn't lie on the path. A height is over the sheet's middle plane, as that lies about the atom. The solid metal is Mn started in its antiferromagnetic γ form, which in r²SCAN+rVV10 slides to bcc.", "empty_sheet": {"cell": "Ta16S30", "unstrained_lattice_constant_A": 3.325, "faces_are_alike": true, "widest_straight_channel_radius_to_the_nuclei_A": 1.89, "cell_moment_muB": {"rev-vdW-DF2": 0.0, "r²SCAN+rVV10": 0.36, "RPBE": 0.0}, "work_function_of_the_upper_face_eV": 5.96, "about": "This is the lowest form that was found from starts near the plain cut. One whose atoms have hopped to other sites could be lower.", "largest_move_as_the_opening_relaxed_A": 0.08}, "free_atom_moment_muB": {"rev-vdW-DF2": 5.0, "r²SCAN+rVV10": 5.0, "RPBE": 5.0}, "outcome": "In rev-vdW-DF2 the cell's moment is 4 μB at the upper landing and 2 at the top, so the barrier assumes that the spin changes freely on the way.", "energies": {"barrier_from_above_eV": {"rev-vdW-DF2": 1.82, "r²SCAN+rVV10": 2.4, "RPBE": 2.14}, "binding_energy_eV": {"rev-vdW-DF2": 3.49, "r²SCAN+rVV10": 3.57, "RPBE": 2.92}, "top_over_the_free_atom_eV": {"rev-vdW-DF2": -1.67, "r²SCAN+rVV10": -1.17, "RPBE": -0.79}, "deepest_minimum_over_the_solid_metal_eV": {"rev-vdW-DF2": 0.45}, "top_over_the_solid_metal_eV": {"rev-vdW-DF2": 2.27}, "deepest_minimum_over_an_adatom_on_the_perfect_sheet_eV": {"rev-vdW-DF2": 0.13, "r²SCAN+rVV10": -0.22, "RPBE": 0.07}, "top_over_an_adatom_on_the_perfect_sheet_eV": {"rev-vdW-DF2": 1.95, "r²SCAN+rVV10": 2.18, "RPBE": 2.2}}, "agreement": {"barrier_from_above": "The 3 functionals span 0.58 eV (32% of rev-vdW-DF2's value), and agree on the sign.", "binding_energy": "The 3 functionals span 0.65 eV (19% of rev-vdW-DF2's value), and agree on the sign.", "top_over_the_free_atom": "The 3 functionals span 0.88 eV (53% of rev-vdW-DF2's value), and agree on the sign."}, "rates": {"about": "log₁₀ of the passages a second of an atom at the upper landing, by Arrhenius's law with an assumed, and not calculated, attempt frequency of 10¹³ per second. It leaves out getting away on the far side, and the atom's leaving by easier ways.", "at_100_C": {"rev-vdW-DF2": -11.6, "r²SCAN+rVV10": -19.4, "RPBE": -15.9, "spread_in_decades": 7.8}, "at_400_C": {"rev-vdW-DF2": -0.6, "r²SCAN+rVV10": -5.0, "RPBE": -3.0, "spread_in_decades": 4.3}}, "landing_from_above": {"height_A": 2.07, "nearest_neighbours_A": {"S": [2.35, 2.35], "Ta": [2.69, 2.69]}, "guest_hirshfeld_moment_muB": 3.92, "guest_bader_charge_e": 0.54, "largest_move_of_a_sheet_atom_A": 0.16, "cell_moment_muB": {"rev-vdW-DF2": 3.57, "r²SCAN+rVV10": 4.34, "RPBE": 3.19}, "work_function_of_the_upper_face_eV": 5.63}, "top_of_the_path": {"height_A": 0.19, "nearest_neighbours_A": {"Ta": [2.39, 2.39, 2.54, 3.25], "S": [2.41, 2.41, 2.58, 2.58]}, "guest_hirshfeld_moment_muB": 2.03, "guest_bader_charge_e": 0.21, "largest_move_of_a_sheet_atom_A": 0.67, "cell_moment_muB": {"rev-vdW-DF2": 2.28, "r²SCAN+rVV10": 1.48, "RPBE": 2.84}, "work_function_of_the_upper_face_eV": 5.87, "energy_of_bending_the_sheet_alone_eV": 1.95}, "path": {"about": "From above to below, in rev-vdW-DF2, without the finer mesh. Energies count from the landing from above, and the images' include the smearing's entropy.", "steps": [{"minimum_eV": 0.0, "height_A": 2.07, "nearest_neighbours_A": {"S": [2.35, 2.35], "Ta": [2.69, 2.69]}}, {"hop": "climbed", "top_eV": 0.3, "images_height_A": [2.07, 2.11, 2.17, 2.11, 2.07], "images_eV": [0.0, 0.18, 0.29, 0.18, 0.01], "images_cell_moment_muB": [3.6, 3.7, 3.9, 3.9, 4.0]}, {"minimum_eV": 0.01, "height_A": 2.07, "nearest_neighbours_A": {"S": [2.35, 2.35], "Ta": [2.69, 2.69]}}, {"hop": "climbed", "top_eV": 1.83, "images_height_A": [2.07, 1.57, 1.47, 1.75, 0.95, 0.19, 0.0], "images_eV": [0.01, 0.25, 0.25, 0.19, 0.8, 1.85, 1.58], "images_cell_moment_muB": [4.0, 3.1, 2.3, 3.8, 1.9, 2.3, 1.4], "its_dips_relaxed": [{"minimum_eV": 0.01, "height_A": 2.07, "nearest_neighbours_A": {"S": [2.35, 2.35], "Ta": [2.69, 2.69]}}]}, {"minimum_eV": 1.55, "height_A": 0.0, "nearest_neighbours_A": {"S": [2.35, 2.35, 2.35, 2.35], "Ta": [2.41, 2.43, 2.43]}}, {"hop": "a copy of another by symmetry", "top_eV": 1.83, "images_height_A": [-0.0, -0.19, -0.95, -1.75, -1.47, -1.57, -2.07], "images_eV": [1.58, 1.85, 0.8, 0.19, 0.25, 0.25, 0.01], "images_cell_moment_muB": [1.4, 2.3, 1.9, 3.8, 2.3, 3.1, 4.0], "its_dips_relaxed": [{"minimum_eV": 0.01, "height_A": -2.07, "nearest_neighbours_A": {"S": [2.35, 2.35], "Ta": [2.69, 2.69]}}]}, {"minimum_eV": 0.01, "height_A": -2.07, "nearest_neighbours_A": {"S": [2.35, 2.35], "Ta": [2.69, 2.69]}}, {"hop": "a copy of another by symmetry", "top_eV": 0.3, "images_height_A": [-2.07, -2.11, -2.17, -2.11, -2.07], "images_eV": [0.01, 0.18, 0.29, 0.18, 0.0], "images_cell_moment_muB": [4.0, 3.9, 3.9, 3.7, 3.6]}, {"minimum_eV": 0.0, "height_A": -2.07, "nearest_neighbours_A": {"S": [2.35, 2.35], "Ta": [2.69, 2.69]}}], "crosses_this_far_from_the_axis_A": 1.8, "higher_paths_tops_eV": [1.88]}, "structures": {"about": "Cartesian positions in Å, from rev-vdW-DF2, of the guest and of 24 of the sheet's atoms about its way.", "cell": [[13.302, 0.0, 0.0], [-6.651, 11.52, 0.0], [0.0, 0.0, 17.0]], "empty": ["Ta -1.70 0.98 0.00", "S -1.63 2.81 1.59", "S -1.63 2.81 -1.59", "Ta 1.66 -4.81 0.00", "Ta 0.00 -1.87 0.00", "S 1.60 -2.83 1.56", "S 1.60 -2.83 -1.56", "Ta 1.62 0.94 0.00", "S 3.25 0.03 1.56", "S 3.25 0.03 -1.56", "Ta -0.02 3.83 0.00", "S 1.65 2.81 1.55", "S 1.65 2.81 -1.55", "Ta 3.28 -1.90 0.00", "S 4.97 -2.87 1.54", "S 4.97 -2.87 -1.54", "Ta 4.99 0.97 0.00", "Ta 3.32 3.88 0.00", "S -3.25 0.01 1.59", "S -3.25 0.01 -1.59", "Ta -1.70 -4.82 0.00", "Ta -3.33 -1.90 0.00", "S -1.61 -2.83 1.55", "S -1.61 -2.83 -1.55"], "landing_from_above": ["Mn -1.08 -0.61 2.07", "Ta -1.56 0.94 -0.07", "S -1.63 2.81 1.54", "S -1.64 2.84 -1.59", "Ta 1.68 -4.79 -0.01", "Ta 0.04 -1.82 -0.06", "S 1.62 -2.82 1.54", "S 1.64 -2.84 -1.59", "Ta 1.55 0.90 0.01", "S 3.24 0.01 1.56", "S 3.24 0.03 -1.54", "Ta 0.01 3.81 0.00", "S 1.63 2.80 1.56", "S 1.64 2.79 -1.54", "Ta 3.31 -1.90 0.00", "S 4.99 -2.88 1.55", "S 5.00 -2.88 -1.54", "Ta 5.00 0.95 0.01", "Ta 3.33 3.87 0.01", "S -3.28 0.04 1.60", "S -3.26 0.01 -1.54", "Ta -1.69 -4.84 0.00", "Ta -3.32 -1.92 0.02", "S -1.61 -2.85 1.60", "S -1.62 -2.83 -1.53"], "top_of_the_path": ["Mn 1.33 -0.77 0.19", "Ta -1.48 0.86 0.00", "S -1.60 2.76 1.53", "S -1.61 2.76 -1.54", "Ta 1.63 -4.78 0.01", "Ta -0.39 -2.42 -0.04", "S 1.60 -2.73 1.55", "S 1.60 -2.70 -1.51", "Ta 1.91 1.54 -0.04", "S 3.16 -0.02 1.55", "S 3.14 -0.04 -1.51", "Ta -0.04 3.90 -0.01", "S 1.66 3.06 1.71", "S 1.66 3.09 -1.74", "Ta 3.52 -2.03 0.00", "S 5.06 -2.92 1.60", "S 5.06 -2.92 -1.60", "Ta 4.96 0.98 0.01", "Ta 3.44 3.94 0.00", "S -3.19 0.01 1.53", "S -3.19 0.01 -1.54", "Ta -1.70 -4.95 0.00", "Ta -3.39 -1.91 -0.01", "S -1.82 -2.97 1.71", "S -1.85 -2.98 -1.74"]}, "run_times": ["relaxation with rev-vdW-DF2 in our DFT code (3 atoms): 9 s on 8 vCPUs (AMD EPYC).", "starting structures, relaxed by the learned potential PET-MAD-S 1.6 (46 atoms): 27 s on 4 vCPUs (AMD EPYC).", "rev-vdW-DF2 relaxations in our DFT code, with searches for lower electronic states, 21 runs (46 to 47 atoms): 79 to 542 s each on 16 vCPUs (AMD EPYC).", "a search for resting places and paths, by the learned potential PET-MAD-S 1.6 (47 atoms): 1,150 s on 8 vCPUs (AMD EPYC).", "rev-vdW-DF2 climbing elastic band in our DFT code, with a search for lower electronic states at its top, 3 runs (47 atoms): 774 to 1,818 s each on 16 vCPUs (AMD EPYC).", "single points in our DFT code, with searches for lower electronic states, by rev-vdW-DF2, r²SCAN+rVV10, RPBE, 4 runs (1 to 47 atoms): 50 to 1,820 s each on 16 vCPUs (AMD EPYC).", "single points in our DFT code, with searches for lower electronic states, by rev-vdW-DF2 (46 atoms): 120 s on 16 vCPUs (AMD EPYC).", "rev-vdW-DF2 relaxation of the solid metal in our DFT code (2 atoms): 14 s on 8 vCPUs (AMD EPYC)."]}